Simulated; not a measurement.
{"material": "amorphous Ge₂₄Se₇₆", "nominal_atomic_percent": {"Ge": 24.0, "Se": 76.0}, "how_its_cells_were_made": "A learned potential (a NEP) cooled 6 melts of about 100 atoms (starting temperature 1200 K) at 0.7 K/ps, under 0.3 GPa, and another, PET-MAD, annealed them. VASP, in r²SCAN+rVV10 without spin, then relaxed each glass's atoms and volume at 0 K. The melts were cooled under a load, which was chosen to bring six trial glasses near their measured densities. So fast a quench leaves more disorder than a real glass has, and the composition may really crystallise or unmix.", "cell": "Number 6 of 6. One cell's values scatter about the glass's.", "atoms_in_the_cell": {"Ge": 24, "Se": 76}, "structure": {"method": "A learned potential's quench, last relaxed in r²SCAN+rVV10 by our DFT code.", "cubic_cell_side_angstrom": 14.623, "positions_angstrom": {"Ge": [[1.29, 6.11, 4.63], [9.18, 7.97, 12.94], [13.62, 4.05, 10.21], [10.09, 13.43, 11.46], [4.97, 4.17, 10.22], [13.64, 12.75, 2.91], [5.08, 11.68, 0.65], [11.26, 6.48, 11.31], [7.09, 9.56, 14.56], [7.65, 8.89, 5.66], [5.2, 14.04, 4.81], [9.37, 6.35, 3.93], [3.0, 13.62, 6.72], [6.6, 13.26, 10.13], [2.12, 3.17, 0.85], [1.99, 4.72, 12.07], [10.73, 13.45, 4.94], [8.56, 3.65, 1.18], [3.61, 12.89, 10.32], [13.74, 4.49, 6.59], [5.53, 2.13, 0.73], [12.57, 11.21, 11.1], [12.72, 5.15, 2.96], [12.81, 0.38, 9.68]], "Se": [[12.18, 11.21, 13.46], [13.95, 9.2, 2.55], [8.4, 4.25, 3.53], [11.38, 7.09, 2.94], [4.75, 9.49, 14.37], [8.24, 10.09, 12.55], [4.33, 0.95, 6.43], [1.86, 13.14, 8.71], [3.1, 2.94, 10.99], [3.7, 5.98, 13.11], [10.61, 0.86, 10.38], [1.09, 3.27, 7.05], [7.85, 13.54, 12.12], [14.14, 0.85, 0.61], [9.56, 8.4, 6.98], [11.88, 12.97, 6.95], [12.22, 10.92, 2.33], [4.86, 6.76, 4.81], [13.89, 13.17, 10.76], [4.94, 2.71, 2.99], [2.9, 7.81, 4.09], [2.01, 8.71, 12.33], [5.1, 6.34, 11.26], [7.12, 3.12, 10.49], [13.11, 0.32, 7.32], [12.06, 3.65, 1.21], [12.05, 7.66, 9.37], [6.95, 0.29, 0.33], [5.66, 7.98, 6.65], [10.41, 11.45, 10.19], [1.19, 14.1, 5.23], [1.38, 10.62, 11.09], [7.32, 11.35, 1.48], [13.59, 9.2, 10.27], [0.29, 8.34, 13.81], [6.61, 4.09, 14.51], [4.52, 4.43, 7.91], [14.4, 6.75, 6.31], [11.4, 13.42, 13.47], [12.11, 14.52, 3.33], [7.84, 13.82, 8.16], [0.63, 4.21, 13.92], [12.19, 4.26, 8.34], [8.07, 7.43, 0.35], [0.34, 11.94, 4.71], [7.61, 2.73, 8.21], [0.61, 5.8, 10.45], [8.89, 6.32, 11.27], [4.99, 13.39, 13.71], [5.32, 11.28, 9.87], [0.49, 2.19, 2.3], [8.02, 8.26, 3.44], [2.11, 3.88, 4.98], [1.01, 9.71, 1.07], [4.89, 0.25, 10.41], [0.39, 13.36, 1.05], [9.03, 1.37, 1.33], [8.99, 0.46, 5.35], [11.98, 4.27, 11.87], [10.34, 4.82, 0.15], [2.56, 12.33, 12.38], [3.45, 1.6, 14.35], [9.61, 6.15, 6.32], [6.8, 4.76, 7.36], [4.59, 12.02, 5.95], [3.6, 4.51, 2.22], [8.62, 11.7, 7.66], [9.98, 11.29, 4.2], [11.54, 7.92, 13.17], [3.55, 11.86, 2.45], [0.26, 6.05, 2.48], [14.61, 1.89, 10.25], [7.75, 11.37, 5.42], [7.29, 0.01, 3.77], [12.5, 3.63, 4.76], [3.92, 14.16, 2.78]]}}, "density": {"method": "The volume that VASP's r²SCAN+rVV10 gave after the learned potential's quench.", "known_error": "It was about 4% under the measured density in 32 chalcogenide glasses and films.", "g_per_cm3": 4.11}, "thermal_conductivity": {"method": "Calculated by the harmonic theory of Allen and Feldman, in r²SCAN+rVV10 without spin, by our plane-wave PAW DFT code. That relaxed the cell's atoms again at its volume, to 0.003 eV/Å, and found its force constants by perturbation theory, at 300 eV and Γ. They were interpolated to 4×4×4 wavevectors, with the long-ranged forces of the Born charges. A mode's diffusivity sums its couplings to the others by the heat flux, and we gave that sum's delta function a Gaussian's standard deviation of 0.39 meV, which is four spacings of the lower half of the modes. The modes have Bose–Einstein statistics, and the structure is frozen at every temperature. Anharmonicity, the long free paths of sound waves, any electrons' heat and a film's interfaces are left out.", "known_error": "It usually reads low, and it failed its check on changes. For about 35 chalcogenide glasses and films at room temperature, it gave a median of about 0.75 of the measured value, and 0.6 to 1.15 for eight in ten. Most bulk selenides read about 0.7, as did Ge₂Sb₂Te₅, the best-measured film, while one laboratory's films and two Te-rich glasses mostly read high. It followed the changes among bulk Ge–Ga–Se glasses, but among like tellurides it did worse than assuming none. Other temperatures are unchecked, and many such glasses soften or crystallise below 600 K.", "at_300_k_w_per_m_k": 0.147, "along_x_y_and_z_at_300_k_w_per_m_k": [0.187, 0.122, 0.133], "by_temperature_w_per_m_k": {"100 K": 0.131, "150 K": 0.14, "200 K": 0.144, "250 K": 0.146, "300 K": 0.147, "400 K": 0.149, "500 K": 0.149, "600 K": 0.15}}, "dielectric_response": {"method": "Perturbation theory in r²SCAN+rVV10 by our DFT code, on one shifted k-point, with the ions' part from the harmonic modes at Γ. One soft mode can dominate that part in a cell.", "known_error": "These weren't checked against measurements, and defect levels in a quenched cell's gap can inflate them. In 99 chalcogenide cells the electronic constant was a median 6% above that of a method in VASP, and the static one 9%. In this cell, the program warned that the k-points may be too few for this response.", "electronic_dielectric_constant": 6.83, "static_dielectric_constant": 15.7, "mean_born_charges_e": {"Ge": 2.4, "Se": -0.76}}, "run_times": ["r²SCAN+rVV10 relaxation, perturbation theory with a field and Allen–Feldman sums in our DFT code (100 atoms): 1,167 s on 16 vCPUs (AMD EPYC)."]}